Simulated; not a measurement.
{"formula": "Ba3RhN3", "space_group": "P6_3/m", "property": "magnetic ground state among collinear orders", "method": {"name": "r²SCAN", "program": "dft", "known_error": "On metals with no moment on V to Ni or in an f shell in our tests, it told rightly whether a magnet has a net moment or is an antiferromagnet in 4 of 7, gave moments to 7 of 18 that have no magnetic order, and made weak magnets' moments several times too large. Its competing phases and elements may have used any of our builds. Put on one zero, their energies agreed within 0.13 meV per atom in nine of ten, but about one magnetic run in fifty ended in another state."}, "notes": ["The moments are spins alone, and a site's is that within a sphere whose radius is about 0.4 of its atom's shortest bond.", "r²SCAN can give a metal moments that are too large, or that the real one lacks, and can choose the wrong order."], "caution": "Some of these results are doubtful; see the notes after them.", "structure": {"cell": {"a": 8.077, "c": 5.601}, "sites": [["Ba", "6h", 0.3648, 0.0977, 0.25], ["Rh", "2c", "1/3", "2/3", 0.25], ["N", "6h", 0.1141, 0.6897, 0.25]], "relaxed_in": "r²SCAN", "starting_structure": "a calculated one from the Open Quantum Materials Database"}, "values": {"magnetic_order": "ferrimagnetic", "kind_of_order_is_decided_in_this_method": false, "net_moment_μB_per_formula_unit": 0.53, "magnetisation_T": 0.039, "site_moments_μB": {"Rh": [0.17, -0.13], "N": [0.1, -0.1]}, "spin_polarisation_at_fermi_level_percent": -27, "list_of_orders": [{"order": "parallel spins", "energy_meV_per_magnetic_atom": 0}, {"order": "the ground state's order (spins opposed in all of the Rh–Rh pairs at 5.44 Å)", "energy_meV_per_magnetic_atom": 3.4}, {"order": "spins opposed in 2/3 of the Rh–Rh pairs at 5.44 Å", "energy_meV_per_magnetic_atom": 9.8}, {"order": "spins opposed in 1/3 of the Rh–Rh pairs at 5.44 Å", "energy_meV_per_magnetic_atom": 19.4}]}, "ground_state": {"method": "r²SCAN", "program": "dft", "energy_above_hull_meV_per_atom": 82}, "notes_on_the_results": {"notes": ["By their coarse meshes of k-points, the list's energies can be several meV off.", "The polarisation is averaged over about 0.1 eV, and is negative since it favours the minority spin.", "The magnetic order is undecided, since the lowest states are too close to rank with confidence. One of them has a net moment of 1.2 μB per formula unit, and the values are for another. Spins are opposed in all of the Rh–Rh pairs at 5.44 Å and in none at 5.60 Å.", "This is the lowest state found from eight collinear starts. The list's distances and energies, per Rh, are from rougher runs with fewer k-points, on the structure relaxed from parallel spins. The list leaves out the state without moments, which lies at +46."]}}